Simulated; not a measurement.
{"step": "Ni(Me-amd)2* → Ni(Me-amd)* + Me-amd*", "covered_by": "CN*, 8 in the cell, or 4.9 a nm²", "abbreviations": {"Me-amd": "N,N'-dimethylacetamidinate, C4H9N2"}, "face": "NiAl(110)", "about": "Part of a network of reactions for the thermal atomic layer deposition of NiAl on itself. The slab was cut from the crystal at rev-vdW-DF2's lattice (a = 2.881 Å), and is 6.2 Å thick, with its lowest 50% of atoms held and Al and Ni outermost. In rev-vdW-DF2 it had the lowest surface energy of 8 endings of 5 low-index faces that aren't polar, each in its smallest cell, at chemical potentials midway between those of the film's equilibria with its two neighbouring solids. In rev-vdW-DF2's tests of this slab with Cl, CO and an adatom, a finer k-mesh than the energies' moved an energy of adsorption by up to 0.02 eV (1.2%), a wider cell (where the site was the same) by 0.01 eV (1.1%), and more held layers by 0.04 eV (2.9%), where the percentages are of those energies' mean size.", "method": "Plane-wave PAW DFT in our DFT code. rev-vdW-DF2 made the structures and vibrations, from starts that learned potentials proposed, and r²SCAN+rVV10, optB88-vdW and RPBE are single points on those structures. optB88-vdW is close kin to rev-vdW-DF2, so their agreement shows little. RPBE has no dispersion, so it binds large fragments too weakly, to the slab and to each other. A star marks what is adsorbed. Energies are electronic, with no zero-point energy unless they say so. PET-MAD ran with D3 dispersion. The slab is Al56Ni56, with its lowest 56 atoms held, in a cell of 1.64 nm² by 25 Å, with a dipole correction. Its k-mesh is 2×2 shifted for structures and 3×3 for energies, which are extrapolated from a Gaussian smearing of 0.2 eV. Each energy had a search for lower electronic states. rev-vdW-DF2's also tested for a magnet, and the other methods have spin only where it found one. In a bond or a structure the slab's atoms are marked (s) and the layer's (l), and z is from the slab's highest atom under the layer alone. Atoms count as bonded within 1.22 times the sum of their covalent radii plus 0.1 Å, and hollows of different stacking aren't told apart. Wavenumbers are with the slab held still, so by the reduced mass the stretch of a bond to one of its atoms is too low, by up to about half where that atom is much the lighter. The layer is held still too, so the stretch of a heavy atom's bond to one of its light atoms can be several times too low. The layer's copies are spectators, and whatever the equation names is added to them. Every structure has that same count, which stay whole on the slab but are arranged anew, and its energy is taken against the layer alone, as its own search arranged it, which needn't be the lowest way. What is added can squeeze the spectators into the rest of a small cell, which can cost more than on a wide face at this coverage. Only a metal atom that is added, bare or in a complex, may bond to spectators, and not if one of its ligands is their like. Any other bond to one counts as another species, and so as another step. Whether such a layer would form, or last at a process's temperature, isn't tested here. Each reactant and product is at its lowest found, in a cell of its own with the whole layer. But Ni(Me-amd)2* was sought by landing the free molecule, so a lower form may lie behind a barrier. A path may pass through such a form, and the values still count from the given one.", "the_layer_alone_in_rev-vdW-DF2": {"copies_by_their_bonds": {"C to 1 Al and 1 Ni; N to 1 Al": 4, "C to 1 Al and 2 Ni; N to 1 Al and 2 Ni": 3, "C to 1 Al and 2 Ni; N to 1 Al and 1 Ni": 1}}, "search": "The learned potential PET-MAD began 64 scans, tried tops in 96 further arrangements of the spectators, and refined the lowest. DFT tried 1 of its lowest paths, and a lower one may exist. Moves between sites, of the spectators too, are taken to be faster than the step.", "known_errors": ["Against 15 barriers of small molecules on Ru, Rh, Ir and NiAl, derived from measurements (three are those of functionals that match molecular beams, one of them RPBE), the mean absolute error was 0.41 eV (46% of the mean size) in rev-vdW-DF2, 0.50 (55%) in r²SCAN+rVV10, 0.35 (39%) in optB88-vdW and 0.16 (18%) in RPBE. On average rev-vdW-DF2 put the 7 from the gas 0.56 eV (77%) too low, the 5 splittings on the surface 0.29 eV (31%) too low and the 3 recombinations 0.28 eV (22%) too high. In rev-vdW-DF2, 29 differences between them of over 0.2 eV (0.87 on average) were 58% off, and 86% had the right sign. So rev-vdW-DF2 missed our pass mark (0.2 eV and 25%, with differences under 50% off and 85% right in sign). RPBE met it. Trends between faces are barely tested. No measured case had a halogen, a precursor or a large ligand, or was on Mo or a silicide.", "In all 26 whole reactions that were checked against tabulated enthalpies (of metal halides, carbonyls and RuO₄), all four methods put the way from the gaseous precursor to the film too far uphill, by a mean 1.6 to 1.9 eV a molecule (47% to 57% of the mean size). Their spread doesn't show this error, and how it's shared among the steps is unknown.", "That check is of clean faces. Among spectators only two values were checked, water's binding among O on Ru and CO's barrier to burning among O on Rh (with 0.44 of a layer, against the measured 0.5), and the mean absolute error was 0.18 eV (20% of the mean size) in rev-vdW-DF2, 0.33 (37%) in r²SCAN+rVV10, 0.18 (21%) in optB88-vdW and 0.27 (30%) in RPBE. These are too few for a pass.", "A lower arrangement may exist. A fragment that is no step's reactant has seldom had such a start.", "Of 161 random states and tops on covered faces, a search twice as long from another seed found one lower by over 0.1 eV for 29 (18%), by 1.12 eV at most, and only a higher one for 25. It found one for 1 of the 2 that had none.", "In 14 random cases with no spin in the narrower cells, VASP's r²SCAN+rVV10 gave the saddles' heights over their two ends within 0.008 eV of this program's on average (1.0% of their mean size), and 0.04 eV at worst."], "outcome": "The top is a saddle that was converged on DFT's forces, with a negative curvature along its mode. DFT relaxations from its two sides gave the structures before and after it. Those could stop at 0.05 eV/Å, so either may be a shelf and no true minimum.", "top_above_the_reactants_eV": {"covered": {"rev-vdW-DF2": 0.68, "r²SCAN+rVV10": 0.77, "optB88-vdW": 0.68, "RPBE": 0.61, "range": "0.16 eV, 23% of their mean size (0.09 eV without RPBE)"}, "clean": {"rev-vdW-DF2": 0.42, "r²SCAN+rVV10": 0.49, "optB88-vdW": 0.39, "RPBE": 0.38}}, "top_above_the_free_molecule_eV": {"covered": {"rev-vdW-DF2": -2.75, "r²SCAN+rVV10": -2.58, "optB88-vdW": -3.04, "RPBE": -0.13, "range": "2.91 eV, 137% of their mean size (0.46 eV without RPBE)", "signs": "agree"}, "clean": {"rev-vdW-DF2": -2.91, "r²SCAN+rVV10": -2.96, "optB88-vdW": -3.12, "RPBE": -0.6}}, "top_above_the_products_eV": {"covered": {"rev-vdW-DF2": 1.71, "r²SCAN+rVV10": 2.01, "optB88-vdW": 1.64, "RPBE": 1.58, "range": "0.43 eV, 25% of their mean size (0.37 eV without RPBE)"}, "clean": {"rev-vdW-DF2": 0.43, "r²SCAN+rVV10": 0.44, "optB88-vdW": 0.43, "RPBE": 0.89}}, "reaction_energy_eV": {"covered": {"rev-vdW-DF2": -1.03, "r²SCAN+rVV10": -1.25, "optB88-vdW": -0.96, "RPBE": -0.98, "range": "0.29 eV, 27% of their mean size (0.29 eV without RPBE)", "signs": "agree"}, "clean": {"rev-vdW-DF2": -0.01, "r²SCAN+rVV10": 0.05, "optB88-vdW": -0.05, "RPBE": -0.51}}, "rise_of_the_top_from_the_clean_face_eV": {"rev-vdW-DF2": 0.16, "r²SCAN+rVV10": 0.38, "optB88-vdW": 0.08, "RPBE": 0.47, "range": "0.39 eV, 143% of their mean size (0.30 eV without RPBE)", "signs": "agree"}, "entrance": "PET-MAD pressed the molecule through the layer onto the slab and lifted it off in several ways, and DFT relaxed only the highest point of the lowest one or two, with the height of its centre held and springs that keep its bonds from stretching far, which can raise it. A point whose layer then moved by over 0.8 Å is passed over, so the easiest way in may be lower. It lay 3.3 Å from the slab, and at -1.12 eV against the free molecule in rev-vdW-DF2. So no clear barrier over the gas was seen, but the potential may hide one further in.", "rates": {"about": "By transition-state theory, at kT/h over the highest in free energy of the top and the two sides, with no tunnelling, diffusion or count of equivalent paths. Where two fragments meet, a constant is per site, and is to be multiplied by both coverages. The adsorbate's atoms vibrate harmonically on a rigid slab, with imaginary modes and those under 50 cm⁻¹ raised to that, which understates the entropy of what is loosely bound. They leave out the layer's own vibrations and the entropy of its arrangements.", "°C": [200, 300, 400], "forward": {"rev-vdW-DF2_zero_point_change_to_the_top_eV": -0.02, "rev-vdW-DF2_prefactor_over_the_top_at_300_°C_per_s": "7.0e+12", "log10_rate_constant_per_s": {"rev-vdW-DF2": [5.8, 7.1, 8.0], "r²SCAN+rVV10": [4.9, 6.3, 7.3], "optB88-vdW": [5.8, 7.1, 7.9], "RPBE": [6.6, 7.7, 8.5], "range": [1.7, 1.4, 1.2], "range_without_RPBE": [0.9, 0.8, 0.7]}}, "backward": {"rev-vdW-DF2_zero_point_change_to_the_top_eV": -0.03, "rev-vdW-DF2_prefactor_over_the_top_at_300_°C_per_s": "3.0e+12", "log10_rate_constant_per_s": {"rev-vdW-DF2": [-5.4, -2.3, -0.1], "r²SCAN+rVV10": [-8.7, -5.0, -2.4], "optB88-vdW": [-4.7, -1.7, 0.4], "RPBE": [-4.1, -1.2, 0.8], "range": [4.6, 3.8, 3.2], "range_without_RPBE": [4.0, 3.3, 2.8]}}, "from_the_gas": {"about": "Of an ideal gas that is trapped at every collision, and then either leaves or takes this step, on 15 sites a nm². It assumes a free way to where the path begins, which may be a ready hole in the layer, so the real chance may be orders of magnitude lower.", "collisions_per_site_and_s_at_10_Pa": [5300.0, 4800.0, 4500.0], "log10_chance_per_collision_if_the_way_in_is_free": {"rev-vdW-DF2": [0.0, 0.0, 0.0], "r²SCAN+rVV10": [0.0, 0.0, 0.0], "optB88-vdW": [0.0, 0.0, 0.0], "RPBE": [-9.9, -9.9, -9.9], "range": [9.9, 9.9, 9.9], "range_without_RPBE": [0.0, 0.0, 0.0]}}}, "in_rev-vdW-DF2": {"apart": {"Ni(Me-amd)2*": "Ni to 2 Al and 2 Ni; N to 1 Al (×4)", "Ni(Me-amd)*": "Ni to 2 Al and 2 Ni; N to 1 Ni; N to 1 Al; Ni to a spectator's C", "Me-amd*": "N to 1 Al (×2)"}, "along_the_path": {"before": {"eV_against_the_top_on_the_structures_mesh": -0.67, "parting_Ni1–N27_Å": 1.94, "bonded": "Ni to 2 Al and 2 Ni; N to 1 Al (×4)"}, "top": {"eV_against_the_top_on_the_structures_mesh": 0.0, "parting_Ni1–N27_Å": 3.18, "bonded": "Ni to 2 Al and 2 Ni; N to 1 Al (×4)"}, "after": {"eV_against_the_top_on_the_structures_mesh": -0.02, "parting_Ni1–N27_Å": 3.35, "bonded": "Ni to 2 Al and 2 Ni; N to 1 Al (×3); N to 1 Al and 1 Ni"}}, "at_the_top": {"bonds_to_the_slab_Å": {"Ni1–Ni(s)": [2.29, 2.4], "Ni1–Al(s)": [2.35, 2.52], "N6–Al(s)": [1.98], "N12–Al(s)": [2.15], "N21–Al(s)": [1.95], "N27–Al(s)": [2.02]}, "own_bonds_Å": {"C2–N6": 1.47, "N6–C7": 1.33, "C7–C8": 1.51, "Ni1–N12": 1.97, "C7–N12": 1.38, "N12–C13": 1.48, "C17–N21": 1.46, "N21–C22": 1.33, "C22–C23": 1.5, "C22–N27": 1.36, "N27–C28": 1.48}, "bader_charge_e": -1.73, "bader_charges_e": {"Ni1": -0.26, "C2": 0.32, "N6": -1.33, "C7": 0.96, "C8": 0.01, "N12": -1.24, "C13": 0.3, "C17": 0.32, "N21": -1.36, "C22": 1.0, "C23": 0.01, "N27": -1.31, "C28": 0.29}, "work_function_eV": {"the_layer_alone": 5.53, "with_it": 4.49}, "wavenumbers_cm-1": "53 55 91 94 95 110 121 133 135 146 158 169 200 203 214 218 227 230 245 253 258 287 299 319 357 367 394 429 456 512 522 549 556 607 608 798 813 940 945 997 1004 1013 1019 1070 1074 1084 1086 1092 1093 1107 1127 1128 1142 1310 1333 1347 1362 1371 1378 1384 1400 1406 1409 1415 1422 1428 1433 1436 1438 1447 1453 1462 1463 1492 1502 2809 2924 2929 2935 2945 2947 2953 2983 2995 3003 3013 3014 3027 3028 3036 3054 3081 3094", "to_the_nearest_spectators_Å": ["H20–C(l) 2.39", "H30–N(l) 2.40", "H29–C(l) 2.86"], "structure_Å": "Ni1 0.00 0.00 1.46; C2 1.76 3.84 2.98; H3 1.23 4.47 3.70; H4 2.51 3.23 3.49; H5 2.28 4.53 2.30; N6 0.83 3.01 2.20; C7 -0.08 2.32 2.88; C8 -0.14 2.46 4.38; H9 -0.70 1.65 4.85; H10 -0.63 3.42 4.65; H11 0.87 2.48 4.81; N12 -0.98 1.51 2.25; C13 -2.16 1.10 3.05; H14 -2.90 0.64 2.38; H15 -1.91 0.35 3.82; H16 -2.64 1.97 3.52; C17 3.95 0.47 3.00; H18 4.94 0.09 3.30; H19 3.36 0.68 3.90; H20 4.09 1.42 2.48; N21 3.26 -0.46 2.10; C22 2.78 -1.60 2.60; C23 3.04 -2.03 4.01; H24 3.70 -1.34 4.54; H25 2.10 -2.14 4.57; H26 3.54 -3.01 3.99; N27 2.05 -2.41 1.79; C28 1.49 -3.61 2.43; H29 0.93 -4.20 1.67; H30 2.26 -4.28 2.83; H31 0.76 -3.36 3.22; Al(s) -1.26 1.45 0.12; Al(s) 1.09 -1.83 0.12; Ni(s) 1.15 0.65 -0.41; Ni(s) -1.25 -1.03 -0.32; Al(s) 1.03 3.05 0.22; Al(s) 3.36 -0.20 0.17; C(l) 4.27 3.25 0.95; N(l) 4.42 -5.26 2.43; C(l) -1.54 -5.63 1.58"}}, "notes": ["Ni(Me-amd)* is bound differently on the clean face (Ni to 2 Al and 2 Ni; N to 1 Al), so the two faces' values are of unlike states.", "Some of the clean face's values are from a cell of another width."], "doubts": ["Some of these results are doubtful; see the notes after them."], "notes_on_the_results": {"doubts": ["On a rigid slab the saddle has no imaginary mode, so its lowest one is left out of the rates.", "In rev-vdW-DF2 the minimum just after the top is shallow, and lies about 1.69 eV above the products' own states. The way on from there wasn't followed, so the barrier may be too low."]}, "run_times": ["a search for a fragment's layers with the learned potential PET-MAD (168 atoms): 9,302 s on 16 vCPUs (Intel Xeon).", "anneals by molecular dynamics, and relaxations with a learned potential, and not DFT (128 atoms): 136 s on one shared H100.", "relaxations with a learned potential, and not DFT (128 atoms): 1 s on one shared H100.", "rev-vdW-DF2 relaxation of a slab in our DFT code, 4 runs (128 atoms): 76 to 188 s each on 16 vCPUs (AMD EPYC, Intel Xeon).", "rev-vdW-DF2 single point on a slab in our DFT code, with a search for lower electronic states, 4 runs (128 to 159 atoms): 91 to 1,254 s each on 16 vCPUs (Intel Xeon).", "a search for a fragment's poses with the learned potential PET-MAD (143 atoms): 3,121 s on 16 vCPUs (AMD EPYC).", "a search for a step's saddles with the learned potential PET-MAD, 2 runs (143 to 159 atoms): 2,460 to 9,534 s each on 16 vCPUs (AMD EPYC).", "a search for a fragment's poses among spectators with the learned potential PET-MAD (159 atoms): 2,434 s on 16 vCPUs (Intel Xeon).", "rev-vdW-DF2 search for a saddle and its ends in our DFT code, with the learned potential PET-MAD choosing the steps (159 atoms): 1,879 s on 16 vCPUs (Intel Xeon).", "r²SCAN+rVV10 single point on a slab in our DFT code, with a search for lower electronic states, 2 runs (128 to 159 atoms): 429 to 500 s each on 16 vCPUs (AMD EPYC, Intel Xeon).", "optB88-vdW single point on a slab in our DFT code, with a search for lower electronic states, 2 runs (128 to 159 atoms): 108 to 185 s each on 16 vCPUs (AMD EPYC, Intel Xeon).", "RPBE single point on a slab in our DFT code, with a search for lower electronic states, 2 runs (128 to 159 atoms): 72 to 402 s each on 16 vCPUs (AMD EPYC, Intel Xeon).", "rev-vdW-DF2 force constants of an adsorbate by finite differences in our DFT code, 6 runs (159 atoms): 1,403 to 3,130 s each on 16 vCPUs (AMD EPYC, Intel Xeon)."]}